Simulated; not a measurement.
{"formula": "Rb5LiBi2", "space_group": "P6_3/mmc", "property": "Bader charges", "method": {"name": "r²SCAN+rVV10, with Bader's analysis of the density", "program": "our DFT code", "known_error": "In our tests on over 100 crystals, our DFT code's and VASP's mean charges of an element differed by 0.01 e in the median, and by about 0.3 e at most, in perchlorates, where our DFT code's match a calculation with all the electrons."}, "notes": ["A Bader charge is not an oxidation state: in a salt it's usually smaller, and in an alloy it also counts how the atoms share the space.", "Our own script averages the atoms' charges, and gives any maximum of the density on a bond between two like atoms of a non-metal or metalloid to those atoms.", "The values leave out spin–orbit coupling.", "The remaining notes are on the crystal's structure and ground state.", "Without spin–orbit coupling, the gap in r²SCAN+rVV10 of a compound of Pb, Bi or Po can be far wider than the real one, as it is in PbTe and Bi₂Te₃.", "With spin–orbit coupling a gap in r²SCAN+rVV10 is usually too narrow, so it needn't be nearer the real one than the gap without."], "structure": {"cell": {"a": 6.383, "c": 21.247}, "sites": [["Rb", "2c", "1/3", "2/3", 0.25], ["Rb", "4e", 0, 0, 0.1367], ["Rb", "4f", "1/3", "2/3", 0.0519], ["Li", "2d", "1/3", "2/3", 0.75], ["Bi", "4f", "1/3", "2/3", 0.6241]], "relaxed_in": "r²SCAN+rVV10", "starting_structure": "a calculated one from the Alexandria database"}, "values": {"mean_charges_e": {"Rb": 0.68, "Li": 0.83, "Bi": -2.12}, "mean_basin_volumes_Å3": {"Rb": 37.0, "Li": 5.2, "Bi": 88.5}}, "ground_state": {"method": "r²SCAN+rVV10", "program": "our DFT code", "energy_above_hull_meV_per_atom": 18, "magnetic_order": "none"}, "notes_on_the_results": {"notes": ["The basins leave out 2% of the cell, where the density is under 0.001 electrons per bohr³.", "The remaining notes are on the crystal's structure and ground state.", "Spin–orbit coupling takes the ground state's density of states at the Fermi level from 0.00 to 0.15 per eV per atom."]}, "run_times": {"this_property": ["Our DFT code, r²SCAN+rVV10 single point with Bader charges (16 atoms, 72 k-points): 49 s on 4 vCPUs (Intel Xeon)."]}}